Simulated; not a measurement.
{"formula": "GaMo4S8", "space_group": "F-43m", "property": "the band gap in LAK, TASK, mTASK or HLE17, semilocal stand-ins for a hybrid", "method": {"name": "a meta-GGA made for gaps, starting from the crystal as relaxed in r²SCAN", "program": "VASP 6.6.1", "settings": {"functional": "TASK"}, "run_in": "TASK", "in_general": "Each meta-GGA is self-consistent on the ground state's structure and magnetic order, without spin–orbit coupling. Against measured gaps, our mean signed errors for s–p semiconductors and for insulators over 4.5 eV were: TASK +0.1 and −0.5 eV, mTASK +0.4 and +0.5, LAK −0.2 and −2.4, HLE17 −0.3 and −1.7, and r²SCAN −0.6 and −2.5. All were low for oxides with empty d shells, and TASK averaged −0.7 in oxides and fluorides. VASP gives the levels, and our own scripts find the band edges. Any check in GPAW calls Libxc through a wrapper of our own for LAK and HLE17, and makes some of its PAW files afresh."}, "structure": {"cell": {"a": 9.79}, "sites": [["Ga", "4a", 0, 0, 0], ["Mo", "16e", 0.3984, 0.3984, 0.3984], ["S", "16e", 0.135, 0.135, 0.135], ["S", "16e", 0.6331, 0.6331, 0.6331]], "relaxed_in": "r²SCAN", "starting_structure": "a measured one from the Crystallography Open Database"}, "values": {"band_gap_in_TASK_in_eV": 0.23, "excess_of_the_least_direct_gap_over_the_band_gap_in_TASK_in_eV": 0.05}, "notes_on_the_results": {"notes": ["Band gap in TASK, by VASP, on the structure and in the magnetic order that r²SCAN gave: 0.23 eV, indirect, from X to Γ. Both edges belong to the minority spin. The least direct gap within one spin is 0.28 eV, at W.", "Band gap in r²SCAN itself, by our DFT code in the ground state: 0.21 eV, indirect, from X to Γ.", "Moments within atomic spheres in TASK: Mo 0.18 μB (r²SCAN has 0.17)."]}, "run_times": {"this_calculation": ["VASP, TASK ground state and band-edge search, including its r²SCAN start (13 atoms, 72 k-points, spin-polarised): 17 min on 16 vCPUs (AMD EPYC)."]}}